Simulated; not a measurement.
{"formula": "Na3MoO3N", "space_group": "Pmn2_1", "property": "band gap under pressure", "method": {"name": "r²SCAN, from cells of slightly less and more volume with the shape and atoms relaxed, at 0 K", "program": "dft", "known_error": "In our tests of r²SCAN on nine mostly stiff crystals without moments, the gap's dE/d ln V was on average 1.0 eV from the measured one and its dE/dP 7 meV per GPa, though a soft crystal's error per GPa can be many times that."}, "notes": ["The remaining notes are on the crystal's structure and ground state.", "In a wide-gap oxide of Ti, V, Nb, Ta, Mo or W, the gap in r²SCAN is typically 0 to 15% below the measured edge of absorption, by our tests."], "structure": {"cell": {"a": 7.281, "b": 6.204, "c": 5.554}, "sites": [["Na", "2a", 0, 0.1697, 0], ["Na", "4b", 0.2433, 0.329, 0.4977], ["Mo", "2a", 0, 0.8282, 0.4869], ["O", "2a", 0, 0.1101, 0.585], ["O", "4b", 0.208, 0.6875, 0.5868], ["N", "2a", 0, 0.8251, 0.1758]], "relaxed_in": "r²SCAN", "starting_structure": "a measured one from the Crystallography Open Database"}, "values": {"gap_slope_with_pressure_meV_per_GPa": 84.9, "gap_slope_with_log_volume_eV": -3.67, "least_direct_gap_slope_with_log_volume_eV": -1.31, "hydrostatic_bulk_modulus_GPa": 43.3}, "ground_state": {"method": "r²SCAN", "program": "dft", "energy_above_hull_meV_per_atom": 0, "band_gap_eV": 4.16, "magnetic_order": "none"}, "notes_on_the_results": {"notes": ["With 2% less and more volume (steps of 0.02 in ln V), and the shape and atoms relaxed, the pressure changes by +0.88 and −0.85 GPa, which is a bulk modulus of 43.3 GPa. Each 1% of volume changes a by 0.13%, b by 0.21% and c by 0.66%.", "The r²SCAN gap changes by +73 meV when squeezed and by −74 meV when stretched, so dE/d ln V is −3.67 eV and dE/dP is 84.9 meV per GPa.", "The least direct gap changes by +26 meV when squeezed and by −26 meV when stretched, so its dE/d ln V is −1.31 eV and its dE/dP is 30.3 meV per GPa."]}, "run_times": {"this_property": ["r²SCAN relaxation in a fixed cell, 8 runs (16 atoms, 160 k-points): from 12 s (1 step) to 26 s (5 steps) on 16 vCPUs (AMD EPYC), summing to 2.6 min.", "r²SCAN single point with band energies (16 atoms, 48 k-points, bands at 50 k-points): 8 s on 16 vCPUs (AMD EPYC).", "r²SCAN single point with band energies, 2 runs (16 atoms, 36 k-points, bands at 50 k-points): 19 s each on 4 vCPUs (AMD EPYC).", "Together these used 46 vCPU-minutes."]}}